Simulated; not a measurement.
{"material": "amorphous Si₇₅Zr₂₅ oxynitride with 70% N", "family": "silicate glasses and oxynitrides", "design": {"base": "Si", "second": "Zr", "second_percent": 25, "third": null, "third_percent": 0, "fourth": null, "fourth_percent": 0, "nitrogen": 70}, "nominal_atomic_percent": {"N": 41.79, "O": 17.91, "Si": 30.22, "Zr": 10.07}, "method": "One cell of this glass, which learned potentials quenched from the melt and DFT then relaxed. One cell's values scatter about the glass's. Springs kept the hot anions from pairing. So fast a quench leaves more disorder than a real glass has, and the composition may really crystallise or unmix. VASP then calculated the cells in r²SCAN+rVV10 at one k-point, without spin. A cell counts as relaxed if no force is over 0.15 eV/Å. A learned potential proposes how the ions follow a strain or a field, and directions in which it slides are pinned. That can leave one cell's modulus a fifth too high. The moduli are Voigt's averages, an upper bound. Neighbours are counted within 1.32 times the cation's usual distance to its three nearest anions, and their means are over the cations. The mean bond length averages each kind of bond's median. The formation energy is from the elements' crystals and molecules, whose runs had their own cutoff and k-meshes, with no correction. The electrons' responses are plain r²SCAN's. The spectrum is of independent electrons on a finer mesh, with the empty bands raised by HSE06's shift. Tauc's line is fitted where α is 30,000 to 200,000 per cm, and no gap is given where it ends well below the cells' lowest transitions. The index is at 633 nm, from ε∞ in a finite field, with that spectrum's dispersion.", "check_against_measurements": {"summary": "Against measurements on dense films and bulk glasses of oxides and oxynitrides, this method's mean error, and its root-mean-square error in a change, were: density 1% low and 5% (45 cases); Young's modulus 18% low and 21% (29 cases); index 1% high and 3% (34 cases); dielectric constant κ 3% low and 37% (76 cases); Tauc gap 13% low and 23% (31 cases, and 1 with no value). Over amorphous materials of all sorts, they were 1% high and 2% for 50 bond lengths, and 1% high and 13% for 53 coordination numbers. No formation energy or thermal conductivity was compared.", "properties": {"density": {"bar": "met", "least_change_taken_as_resolved": "12%"}, "Young's modulus": {"bar": "missed, with an error in a change of 21% (23% among films), against a bar of 11% and 64% for predicting no change", "least_change_taken_as_resolved": "26%"}, "refractive index": {"bar": "missed, with an error in a change of 4.1% among films, against a bar of 3.5% and 19% for predicting no change", "least_change_taken_as_resolved": "7%"}, "dielectric constant κ": {"bar": "missed, with an error in a change of 37% (45% among films), against a bar of 15% and 90% for predicting no change", "least_change_taken_as_resolved": "57%"}, "Tauc gap": {"bar": "missed, with an error in a change of 23%, against a bar of 9% and 39% for predicting no change", "least_change_taken_as_resolved": "26%"}, "mean bond length": {"bar": "missed, with an error in a change of 2.7% among films, against a bar of 2% and 22% for predicting no change", "least_change_taken_as_resolved": "4%"}, "mean coordination number": {"bar": "missed, with an error in a change of 13% (15% among films), against a bar of 10% and 69% for predicting no change", "least_change_taken_as_resolved": "17%"}}}, "atoms_in_the_cell": {"N": 42, "O": 17, "Si": 30, "Zr": 10}, "density_g_per_cm3": 3.727, "youngs_modulus_gpa": 175.893, "mean_coordination": 4.45, "mean_bond_length_angstrom": 1.872, "formation_energy_ev_per_atom": -1.719, "static_dielectric_constant": 12.443, "refractive_index": 2.136, "tauc_gap_ev": 3.611, "bulk_modulus_gpa": 133.413, "shear_modulus_gpa": 68.694, "electronic_dielectric_constant": 4.373, "hse06_gap_between_levels_at_gamma_ev": 3.842, "failures": [], "structure_from_the_learned_potential": {"cubic_cell_side_angstrom": 10.535, "positions_angstrom": {"N": [[8.874, 3.77, 1.721], [7.335, 2.1, 0.261], [5.711, 3.355, 4.944], [1.496, 7.577, 10.062], [5.36, 6.753, 8.64], [8.801, 3.337, 8.697], [6.672, 4.682, 10.171], [8.551, 2.638, 4.135], [6.11, 0.997, 2.498], [7.526, 8.786, 2.374], [6.237, 9.374, 4.612], [1.403, 9.589, 0.902], [8.648, 0.52, 8.645], [3.601, 5.346, 3.896], [7.004, 8.66, 8.387], [4.563, 9.028, 2.459], [6.819, 7.259, 0.681], [8.013, 5.871, 8.02], [2.298, 7.269, 2.517], [6.438, 3.754, 2.465], [10.087, 2.222, 6.322], [1.113, 3.445, 3.211], [4.088, 2.235, 7.1], [10.425, 0.786, 2.634], [2.401, 10.506, 6.539], [3.934, 3.016, 2.658], [2.561, 7.325, 7.483], [9.024, 8.067, 4.638], [8.315, 5.296, 4.212], [10.318, 4.785, 6.648], [2.836, 5.229, 8.749], [4.32, 6.352, 0.69], [4.432, 0.935, 4.454], [4.58, 9.048, 7.073], [6.309, 7.071, 6.055], [9.187, 8.782, 10.398], [1.037, 2.606, 8.391], [2.674, 3.301, 0.317], [9.622, 7.038, 2.09], [0.396, 5.998, 4.016], [2.316, 1.332, 2.098], [3.652, 8.128, 5.002]], "O": [[9.755, 7.573, 7.121], [2.037, 9.731, 3.512], [6.205, 3.892, 7.61], [9.916, 1.79, 0.199], [6.727, 1.531, 6.629], [2.31, 2.193, 5.064], [1.143, 5.288, 1.317], [4.371, 9.12, 9.803], [5.896, 6.757, 3.256], [0.645, 9.773, 8.838], [4.092, 5.501, 6.352], [8.367, 0.089, 4.093], [9.857, 10.052, 6.236], [0.131, 5.882, 8.86], [1.213, 8.262, 5.622], [4.624, 1.373, 0.285], [6.782, 10.165, 10.522]], "Si": [[8.694, 1.864, 9.647], [10.221, 3.342, 7.609], [5.269, 8.697, 8.567], [5.64, 2.728, 6.557], [3.418, 1.214, 5.849], [9.663, 6.033, 7.589], [1.296, 10.524, 2.262], [2.434, 2.43, 3.467], [5.784, 6.189, 10.37], [1.646, 6.491, 8.813], [2.823, 8.824, 6.503], [7.829, 9.104, 3.997], [6.884, 7.075, 7.633], [5.292, 10.37, 3.523], [8.433, 7.906, 1.159], [7.415, 4.366, 8.607], [0.725, 6.497, 2.346], [5.419, 2.548, 3.439], [7.996, 9.684, 9.399], [9.307, 6.593, 3.798], [0.43, 8.95, 10.215], [6.156, 0.942, 0.717], [3.881, 6.181, 7.8], [6.031, 7.89, 2.136], [10.154, 8.506, 5.85], [5.332, 8.408, 5.669], [7.286, 3.708, 0.931], [7.977, 3.99, 3.23], [3.49, 2.134, 1.194], [3.108, 8.528, 3.398]], "Zr": [[0.557, 3.143, 1.255], [3.216, 5.089, 1.88], [8.457, 1.148, 5.828], [5.543, 5.455, 4.73], [8.667, 1.373, 2.387], [3.113, 8.231, 0.569], [2.348, 6.25, 5.087], [10.23, 3.809, 4.728], [2.898, 3.184, 8.732], [0.647, 0.617, 7.487]]}}, "structure_relaxed_by_dft": {"cubic_cell_side_angstrom": 10.523, "positions_angstrom": {"N": [[8.86, 3.759, 1.732], [7.333, 2.101, 0.249], [5.712, 3.348, 4.95], [1.5, 7.565, 10.061], [5.356, 6.75, 8.63], [8.794, 3.342, 8.673], [6.664, 4.68, 10.157], [8.512, 2.625, 4.145], [6.104, 0.986, 2.485], [7.519, 8.763, 2.377], [6.224, 9.354, 4.609], [1.406, 9.587, 0.885], [8.655, 0.522, 8.618], [3.565, 5.345, 3.917], [7.007, 8.648, 8.363], [4.559, 9.006, 2.461], [6.822, 7.258, 0.668], [8.013, 5.86, 7.992], [2.295, 7.254, 2.488], [6.416, 3.747, 2.463], [10.066, 2.244, 6.314], [1.069, 3.437, 3.227], [4.089, 2.217, 7.1], [10.383, 0.761, 2.604], [2.395, 10.493, 6.519], [3.918, 3.025, 2.669], [2.551, 7.306, 7.475], [9.016, 8.061, 4.64], [8.318, 5.279, 4.22], [10.371, 4.812, 6.647], [2.836, 5.217, 8.76], [4.325, 6.366, 0.687], [4.447, 0.948, 4.442], [4.565, 9.033, 7.061], [6.289, 7.04, 6.036], [9.185, 8.771, 10.377], [1.054, 2.611, 8.368], [2.675, 3.307, 0.315], [9.61, 7.027, 2.085], [0.402, 5.996, 4.014], [2.281, 1.349, 2.097], [3.641, 8.11, 4.997]], "O": [[9.756, 7.58, 7.132], [2.043, 9.714, 3.488], [6.181, 3.902, 7.611], [9.923, 1.815, 0.168], [6.71, 1.521, 6.652], [2.331, 2.209, 5.067], [1.144, 5.26, 1.326], [4.389, 9.121, 9.791], [5.869, 6.723, 3.231], [0.676, 9.741, 8.799], [4.079, 5.46, 6.362], [8.347, 0.088, 4.103], [9.852, 10.054, 6.227], [0.118, 5.873, 8.886], [1.21, 8.25, 5.606], [4.622, 1.382, 0.298], [6.792, 10.159, 10.495]], "Si": [[8.692, 1.866, 9.617], [10.228, 3.36, 7.6], [5.271, 8.693, 8.544], [5.633, 2.724, 6.564], [3.421, 1.21, 5.845], [9.667, 6.036, 7.592], [1.279, 10.512, 2.252], [2.405, 2.452, 3.468], [5.785, 6.194, 10.352], [1.641, 6.472, 8.817], [2.812, 8.811, 6.491], [7.815, 9.092, 3.999], [6.886, 7.064, 7.606], [5.29, 10.347, 3.514], [8.424, 7.897, 1.152], [7.409, 4.364, 8.593], [0.725, 6.489, 2.339], [5.394, 2.526, 3.455], [8.002, 9.673, 9.372], [9.297, 6.587, 3.794], [0.437, 8.936, 10.19], [6.159, 0.94, 0.707], [3.876, 6.163, 7.8], [6.019, 7.867, 2.124], [10.142, 8.505, 5.849], [5.317, 8.385, 5.66], [7.282, 3.706, 0.931], [7.949, 3.978, 3.237], [3.479, 2.14, 1.207], [3.102, 8.497, 3.389]], "Zr": [[0.56, 3.123, 1.247], [3.224, 5.105, 1.874], [8.434, 1.154, 5.829], [5.527, 5.436, 4.733], [8.63, 1.366, 2.399], [3.11, 8.253, 0.555], [2.313, 6.225, 5.137], [10.197, 3.821, 4.73], [2.912, 3.175, 8.729], [0.65, 0.625, 7.473]]}}, "run_times": ["melt and quench on the learned potential PET-MAD-S 1.6 (with VASP's single points, to correct its pressure), 6 runs (97 to 102 atoms): 5,364 to 7,292 s each on 4 vCPUs (AMD EPYC).", "r²SCAN+rVV10 relaxation in VASP, 6 runs (97 to 102 atoms): 173 to 358 s each on 16 vCPUs (AMD EPYC, Intel Xeon).", "r²SCAN response to a field in VASP, 4 runs (97 to 102 atoms): 667 to 1,352 s each on 16 vCPUs (AMD EPYC, Intel Xeon).", "r²SCAN+rVV10 force constants in VASP, 4 runs (97 to 102 atoms): 230 to 711 s each on 16 vCPUs (AMD EPYC).", "r²SCAN+rVV10 elastic constants in VASP, 6 runs (97 to 102 atoms): 410 to 778 s each on 16 vCPUs (AMD EPYC, Intel Xeon).", "HSE06 levels in VASP, 4 runs (97 to 102 atoms): 79 to 149 s each on 16 vCPUs (AMD EPYC, Intel Xeon).", "r²SCAN optical spectrum in VASP, 4 runs (97 to 102 atoms): 312 to 425 s each on 16 vCPUs (AMD EPYC)."]}